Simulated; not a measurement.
{"film": "amorphous In–Ga oxide (In:Ga = 2:1)", "defect": "one added H", "series": "Added H atoms in amorphous In–Ga oxide (In:Ga = 2:1), from site to site", "method": "Plane-wave PAW DFT in our DFT code, at the one k-point (¼, ¼, ¼) and at the film's own fixed lattice. r²SCAN found the structures, with the middle of a smooth cutoff at 330 eV in the searches and then at 540 eV. HSE06, DD-PBE0 and HISS are single points at those structures, at 510 eV. DD-PBE0 has 1/ε∞ = 0.259 of exact exchange, by the film's calculated ε∞, and HISS is a double range-separated hybrid. An even number of electrons was relaxed without spin, and then tested for a lower magnetic state in r²SCAN, but in the hybrids only at saddles with a narrow gap. \"HSE06, relaxed\" is no single point, but has each structure converged again in HSE06. At each charge DFT relaxed starting structures about the site, and for a full shell that stayed there a learned potential proposed more. The lowest form at the site was taken, which needn't be the lowest in the cell. Where hops were searched, it then settled, step by step, into any lower minimum that it reaches with its electrons kept, either over less than 0.2 eV or, if that minimum is no hop away, by a way no higher than its lowest hop. Values are for the settled form unless they say otherwise. H was searched throughout one sphere, of radius 3.5 Å about an O, so its forms lie at different places. At +1 it's a hydroxyl. At −1 it was searched as H⁻ on metal, and separately as a hydroxyl beside two electrons that metals trap within 4.2 Å of the H, and a level takes the lower of those in each method unless it says otherwise. That second search mostly began by drawing two metals together as the O between them made way. It had no learned potential, hops or settling, so how fast its form arises is unknown, and charge 0 wasn't started from it. A formation energy has the Fermi level at the conduction edge, counts O from ½O₂ and H from ½H₂ at rest, and has Kumagai and Oba's correction for a charge's images. A level (q/q′) is the Fermi level at which those charges tie. Levels are counted from the same method's conduction edge in the perfect cell, with its atoms at rest, so a negative one is in the gap and a positive one in the band. That edge is at Γ, from a 2×2×2 mesh. Electrons that spread over more than a quarter of the atoms are the band's, and give no value. Atoms' shares and charges, lengths and harmonic wavenumbers are r²SCAN's. A free energy adds the ideal gas and three modes for each atom that comes or goes, and no other change in the film's vibrations or edges. To see whether the glass itself had relaxed, each full shell's form was undone, with any missing O put back in the best of up to 25 holes. A form one hop away wasn't, and may include such a gain. It's the end of one of the lowest few hops, and others may end lower. In, Ga and Zn count as bonded to O within 2.65, 2.35 and 2.5 Å, and to H within 2.45, 2.2 and 2.25. A bond to O is broken or made if it passes that by 0.15 Å on both sides. Coordinates are in Å from the O, the vacant site, the H or the middle of two H.", "film's_making": "The film is modelled by 8 cubic, periodic and stoichiometric cells of 180 atoms, with no surface and no hydrogen of their own. A learned potential cooled each from a melt, at 10 K/ps from 1,900 to 700 K, at no pressure. r²SCAN relaxed the cells to zero pressure, though a cube keeps a shear stress of about 1 GPa, and aged them: it put a vacancy (neutral, and +2) or a proton at each O, or a hydride beside each metal atom, relaxed, undid that and relaxed again, and kept any form that was over 0.04 eV lower with no O–O or metal–metal bond. A wider search can still find lower ones. A sputtered or ALD film isn't made so, and its structure may differ.", "known_errors": "At 34 sites r²SCAN's search was repeated with twice the effort and another seed. Of their 60 forms, 49 kept their energy within 0.05 eV. Seven came out lower, by up to 0.4 eV (about 30% of r²SCAN's gap), and four higher, by up to 0.75. Forms in five compositions were relaxed again in cells eight times as large, in r²SCAN at the lower cutoff and with no new search. Some bare vacancies then gave their electrons to the band, and fell by 0.4 to 1.5 eV (30% of r²SCAN's gap or more), so the small cell can hold forms that a film wouldn't. They were all three neutral ones whose filled level lay within 0.3 eV of the conduction edge, three of 13 from there to 0.7, and seven of nine at +1 within 0.6, but none of 13 deeper forms. With electrons kept at the defect, 39 levels moved by 0.05 eV (root mean square; 4% of that gap), and 81 formation energies by 0.06, but 20 others, in which more than five atoms move over 0.5 Å, by 0.18 (15%). At the same structures, 16 r²SCAN levels differed in VASP by 0.04 eV, and 40 formation energies by 0.07 (root mean squares; 3 and 5% of the gap). From each method's conduction edge, 29 levels lay on average 0.57 eV higher in r²SCAN than in the RPA with G₀W₀'s edge, and 0.40 higher in HSE06 (19 and 14% of G₀W₀'s gap). DD-PBE0's and HISS's differed from the RPA's by 2 and 5% of it (root mean squares), though their gaps are 17% wider. Those tests were made before the hydroxyl was searched at −1. With about twice the starts its energy stayed within 0.05 eV at 17 of 24 sites, fell at six, by up to 0.3 eV (about 25% of r²SCAN's gap), and rose at one, by 0.4. A site then also starts from the whole cell's other minima, which lowered about one in eight, by a median of 0.3 eV and up to 1.2. Others may be missed by as much. In cells eight times as large, 20 forms with two electrons trapped beside one H were relaxed again too. Five of the nine whose filled level lay over r²SCAN's conduction edge or within 0.3 eV of it gave them to the band, but none of 11 deeper ones. With their electrons kept, their levels moved by 0.05 eV (root mean square; 3% of r²SCAN's gap). With the hydroxyl, 13 r²SCAN levels differed in VASP by 0.02 eV (2% of the gap), and 11 lay on average 0.57 eV over the RPA's, HSE06's 0.36 over, DD-PBE0's 0.04 under and HISS's 0.06 over (19, 12, 1 and 2% of G₀W₀'s gap). The correction for images puts its whole charge at the H, which by a model of two point charges lowers its level by about 0.02 eV.", "lab_check": "We found no measured thermodynamic level or formation energy of this defect in an amorphous film, so those and their trends with composition are unchecked. r²SCAN and HSE06 make H a shallow donor in crystalline ZnO, In₂O₃ and β-Ga₂O₃, as H or muonium is observed to be, while DD-PBE0 and HISS put its (+1/−1) level 0.3 eV under β-Ga₂O₃'s conduction edge. In dense amorphous InGaZnO₄ each method makes the lowest H⁺ stabler than the lowest H⁻ up to the conduction edge, in all eight cells, and in HSE06 no neutral atom was stable at any of 58 sites, as measured carriers and muons imply. A hydroxyl beside two trapped electrons, which was searched after that check, is stabler than the cell's lowest H⁺ at the edge in one of them in DD-PBE0 and HISS, and in none in r²SCAN or HSE06. With no bar set, H⁻'s filled level there (at the 50 or so sites where it stood out from the valence band) was on average 27% shallower in HSE06 than a measured state that grows with H but may be OH's, and 3 to 6% deeper in HISS and DD-PBE0. Five of hydrogen's harmonic wavenumbers in crystalline ZnO and In₂O₃ were 5.3% from measured ones in r²SCAN (root mean square, with the stretches' anharmonicity taken out), which just misses our bar of 5%. HSE06's gap of amorphous InGaZnO₄ is 21% under measured ones, and DD-PBE0's and HISS's are 8 to 9% over.", "cell": {"atoms": "In48 Ga24 O108", "side_Å": 13.19, "film's_density_g/cm³": 6.44}, "site": "cell 4, site 168, an O that was chosen at random, apart from its cell's others", "cell's_gap_eV": {"r²SCAN": 1.5, "HSE06": 2.51, "DD-PBE0": 3.29, "HISS": 3.47, "HSE06, relaxed": 2.59}, "calculated_static_permittivity_in_the_correction": 14.8, "charges": [{"charge": "+1", "starting_structures": "62, of which 11 went to another place or bonding", "hydrogen_is": "a hydroxyl", "hydrogen": [{"nearest_O_Å": 1.022, "next_O_Å": 1.49, "between_those_O_Å": 2.5, "nearest_O's_metals": "Ga at 1.99 Å (5 O), Ga at 2.01 Å (6 O), In at 2.31 Å (6 O)", "Bader_charge_e": 0.63}], "from_the_chosen_site_Å": 2.94, "film's_change": {"furthest_move": "Ga by 0.62 Å", "move_over_0.5_Å": "1 Ga", "bonds_broken": "1 In–O and 1 Ga–O", "bonds_made": "1 In–O and 1 Ga–O"}, "atoms_within_3.5_Å_xyz": "H 0.00 0.00 0.00; O 0.15 -0.60 -0.81; O -0.57 0.81 1.12; Ga 0.52 0.81 -2.20; Ga 1.22 -2.08 -0.03; Ga -1.71 -0.69 1.58; O -0.45 -2.22 1.09; O 2.52 -0.81 0.47; O 1.96 1.54 -1.08; In -1.92 -1.43 -1.41; O -0.56 2.38 -1.61; O -2.90 -0.42 0.13; In -0.62 2.83 0.50; In 0.75 0.88 2.76; O -0.96 -0.31 -3.02; Ga 3.35 0.44 -0.62; O -0.97 -0.57 3.27", "H's_wavenumbers_cm⁻¹": [2601, 1337, 1109], "formation_energy_eV": {"r²SCAN": -1.22, "HSE06": -1.09, "DD-PBE0": -0.76, "HISS": -0.76, "HSE06, relaxed": -1.03}, "of_which_the_images'_correction_in_r²SCAN_eV": 0.11, "to_add_for_a_free_energy_eV": {"for its H, against 0.05 bar of H₂": {"100 °C": 0.43, "250 °C": 0.56}}}, {"charge": "0", "searched_without": "any start from the hydroxyl beside trapped electrons, which with one electron may be a form too, and the lowest", "starting_structures": "2, of which 1 trapped their charge elsewhere in the film and 1 gave electrons to the conduction band", "no_form": "r²SCAN found none here, and the hybrids weren't tried."}, {"charge": "−1", "searched_as": "H⁻ on metal", "starting_structures": "45, of which 4 went to another place or bonding and 17 gave electrons to the conduction band", "hydrogen_is": "H on metal", "hydrogen": [{"nearest_O_Å": 2.451, "its_metals": "Ga at 1.56 Å (4 O), In at 2.09 Å (5 O)", "Bader_charge_e": -0.45}], "from_the_chosen_site_Å": 2.71, "film's_change": {"furthest_move": "Ga by 0.77 Å", "move_over_0.5_Å": "1 Ga", "bonds_broken": "1 Ga–O"}, "atoms_within_3.5_Å_xyz": "H 0.00 0.00 0.00; Ga 0.94 -1.08 -0.63; In -1.68 0.38 1.19; O -0.11 0.04 2.45; O -2.27 -0.89 -0.29; O -0.94 2.35 0.38; O 2.39 -0.05 -1.24; O -0.02 -1.40 -2.31; O 2.03 -1.59 0.85; O 0.19 1.77 -2.24; Ga -1.52 -2.17 -1.38; O -0.12 -2.99 -0.33; Ga -1.32 2.41 -1.45; Ga 0.59 3.29 0.76; In 1.41 -1.39 2.87", "H's_wavenumbers_cm⁻¹": [1994, 764, 724], "highest_filled_Kohn–Sham_level_with_over_8%_on_H,_where_near_or_over_the_valence_edge_eV": {"r²SCAN": -0.98, "HSE06": -1.87, "DD-PBE0": -2.63, "HISS": -2.71, "HSE06, relaxed": -1.97}, "formation_energy_eV": {"r²SCAN": 1.69, "HSE06": 1.6, "DD-PBE0": 1.25, "HISS": 1.19, "HSE06, relaxed": 1.55}, "of_which_the_images'_correction_in_r²SCAN_eV": 0.09, "to_add_for_a_free_energy_eV": {"for its H, against 0.05 bar of H₂": {"100 °C": 0.33, "250 °C": 0.45}}}, {"charge": "−1", "searched_as": "a hydroxyl beside two trapped electrons", "starting_structures": "97, of which 61 gave electrons to the conduction band, 6 went to another place or bonding and 2 trapped their charge elsewhere in the film", "hydrogen_is": "a hydroxyl", "hydrogen": [{"nearest_O_Å": 0.981, "next_O_Å": 1.77, "between_those_O_Å": 2.73, "nearest_O's_metals": "Ga at 1.90 Å (5 O), In at 2.19 Å (5 O)", "Bader_charge_e": 0.59}], "trapped_electrons": {"of_the_highest_filled_level": "In with 5 O has 19% (and gains 0.57 e), Ga with 4 O has 17% (and gains 0.54 e)", "closest_of_those_metals": "In–Ga at 2.71 Å, against 3.09 in the perfect film"}, "from_the_chosen_site_Å": 2.67, "film's_change": {"furthest_move": "O by 2.28 Å", "move_over_0.5_Å": "1 O", "bonds_broken": "2 In–O and 2 Ga–O", "bonds_made": "1 In–O and 1 Ga–O"}, "atoms_within_3.5_Å_xyz": "H 0.00 0.00 0.00; O 0.23 -0.48 0.82; O 0.01 1.04 -1.43; Ga 1.03 -2.03 0.05; Ga -1.51 1.80 -0.69; O -1.19 1.82 1.16; O -0.05 -2.08 -1.57; In -1.54 -0.46 2.10; O 2.45 -0.92 -0.58; In 2.28 1.09 -1.14; O -2.31 -1.49 0.48; Ga 0.44 2.61 1.47; O 1.72 2.74 0.02; Ga -1.62 -2.76 -0.65; O -3.19 1.08 -0.87; O 1.99 -2.33 1.66", "H's_wavenumbers_cm⁻¹": [3384, 1148, 816], "trapped_electrons'_Kohn–Sham_level_eV": {"r²SCAN": -0.28, "HSE06": -0.81, "DD-PBE0": -1.52, "HISS": -1.32, "HSE06, relaxed": -0.98}, "formation_energy_eV": {"r²SCAN": 2.1, "HSE06": 1.96, "DD-PBE0": 1.63, "HISS": 1.78, "HSE06, relaxed": 1.87}, "of_which_the_images'_correction_in_r²SCAN_eV": 0.07, "to_add_for_a_free_energy_eV": {"for its H, against 0.05 bar of H₂": {"100 °C": 0.45}}, "relaxed_at_+1,_in_r²SCAN_at_the_lower_cutoff": {"over_the_form_given_at_+1_eV": 0.66, "film's_furthest_atom_from_its_first_place_Å": 0.22}}], "level_(+1/−1)_from_the_conduction_edge_eV": {"r²SCAN": 1.45, "HSE06": 1.35, "DD-PBE0": 1.01, "HISS": 0.97, "HSE06, relaxed": 1.29}, "that_level_with_each_form_at_−1_eV": {"searched as H⁻ on metal": {"r²SCAN": 1.45, "HSE06": 1.35, "DD-PBE0": 1.01, "HISS": 0.97, "HSE06, relaxed": 1.29}, "searched as a hydroxyl beside two trapped electrons": {"r²SCAN": 1.66, "HSE06": 1.53, "DD-PBE0": 1.2, "HISS": 1.27, "HSE06, relaxed": 1.45}}, "stable_charge_at_the_conduction_edge,_before_any_hop": {"r²SCAN": "+1", "HSE06": "+1", "DD-PBE0": "+1", "HISS": "+1", "HSE06, relaxed": "+1"}, "those_methods_agree_on_it": true, "notes": ["In the second form at −1, in r²SCAN, the highest filled level lies over the conduction edge or within 0.3 eV of it, so in a larger cell the band may take its electrons.", "In the second form at −1, the film doesn't go back once the defect is undone, but in r²SCAN stays 1.47 eV over where it began."], "note_on_the_runs": "A run of rough relaxations has up to four, with the time of all and the steps of the longest.", "run_times": ["rough r²SCAN relaxations of a search, in our DFT code, 32 runs (180 to 181 atoms): 75 to 580 s each on 8 vCPUs (AMD EPYC).", "relaxations with a learned potential, and not DFT, 2 runs (181 atoms): 10 s each on one shared H100.", "r²SCAN relaxation and single point, in our DFT code, 5 runs (180 to 181 atoms): 185 to 427 s each on 8 vCPUs (AMD EPYC, Intel Xeon).", "single points in HSE06, DD-PBE0, HISS, with the search for lower states, in our DFT code, 3 runs (180 to 181 atoms): 39 to 53 s each on one H200.", "HSE06 relaxation and single point, in our DFT code, 3 runs (180 to 181 atoms): 21 to 27 s each on one H200.", "r²SCAN force constants by finite differences, in our DFT code, 3 runs (181 atoms): 257 to 799 s each on 8 vCPUs (AMD EPYC, Intel Xeon).", "the molecule H₂ in each method, in our DFT code (2 atoms): 61 s on one H200.", "rough r²SCAN relaxations of a search, in our DFT code, 27 runs (180 to 181 atoms): 205 to 2,564 s each on 4 vCPUs (AMD EPYC, Intel Xeon).", "single points in HSE06, DD-PBE0, HISS, with the search for lower states, in our DFT code (181 atoms): 1,668 s on 16 vCPUs (Intel Xeon).", "HSE06 relaxation and single point, in our DFT code (181 atoms): 649 s on 16 vCPUs (AMD EPYC).", "rough r²SCAN relaxations of a search, in our DFT code (180 atoms): 8 s on one H200.", "r²SCAN relaxation and single point, in our DFT code (180 atoms): 13 s on one H200.", "single points in r²SCAN, HSE06, DD-PBE0, HISS, with the search for lower states, in our DFT code (180 atoms): 131 s on one H200.", "single points in HSE06, with the search for lower states, in our DFT code (180 atoms): 43 s on one H200."]}